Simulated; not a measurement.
{"material": "amorphous SiO₂/largely crystalline HfO₂ with an oxide layer of 50% Al and 50% Ce, at 10.9×10¹⁴ cations/cm²", "family": "thinner and thicker dipole layers between amorphous silica and largely crystalline hafnia", "design": {"dopant": "Al", "codopant": "Ce", "share": 50, "cations": 12}, "added_cations_1e14_per_cm2": {"Al": 5.44, "Ce": 5.44}, "method": "Learned potentials made this structure. NEP89 quenched the two films, and PET-MAD relaxed them, and then, with every mass set to 25 u, melted the middle of the stack at 5000 K, held it at 3200 K for 4.5 ps, cooled it to 1400 K in 9 ps and then to 100 K, and relaxed it. r²SCAN at 500 eV (PAW, Γ point, dipole correction) then relaxed it for up to 12 steps, towards 0.12 eV/Å. Atoms tagged 0 stayed where the potentials put them, and those tagged 2 moved as one body. The undoped stacks' and crystalline oxides' values were calculated beforehand in the DFT code, with the same PAW files. A threshold shift is the vacuum step of a blank, which is the same stack with a layer of HfO₂, less this stack's. The blank's layer has as many cations as this one. What HSE06 adds to the blank is taken from a blank with eight. No cell was tested for whether bonds still join the silica to the hafnia.", "check_against_measurements": "At this dose the method failed its check. With La, Al and Y, mean shifts from the blank were 0.37 V off, where predicting no shift gives 0.29, though the three came out in the measured order. From the stack with no layer, which wasn't the check's zero, they were 0.20 V off. The measured values were interpolated or scaled from other doses, and the other elements and quantities are unchecked at this one. Measured with Al alone, in other stacks: +40 mV for each 10¹⁴/cm² (Suarez-Segovia et al., IEEE Electron Device Letters), and +0.12 V for 0.56 nm of its oxide (Zheng et al., IEEE Transactions on Electron Devices, 2022). No measured shift was compared for Ce.", "limits": "There is no silicon channel, gate metal or fixed charge, and the layer was put at the interface by hand. The potentials have no explicit long-range electrostatics. PET-MAD's energies favour large dipoles more than r²SCAN's do, so it probably exaggerates differences between layers. The slab's free faces can set its gap. The melt's height is fixed by an assumed volume for each oxide, which the added thickness mostly repeats.", "note": "This is one small glass. Its step scatters from glass to glass by 0.6 to 1.2 V, depending on the layer, so only the mean of many is a prediction. A state's shares are as the DFT code divides it among the atoms, and another division would give other shares.", "zero_of_the_shifts": "The blank only adds HfO₂ to HfO₂, which should shift nothing, yet its vacuum step lies 0.41 ± 0.05 V from that of the stack with no layer, for an unknown cause. So the zero of these shifts is unsure by about that much, and those from the blank were mostly more negative than the measured ones.", "threshold_shift_of_all_cells_V": {"mean": -0.475, "standard_error": 0.065, "cells": 122, "mean_from_the_stack_with_no_layer": -0.058}, "r2SCAN": {"vacuum_step_hafnia_less_silica_eV": -1.667, "slab_gap_eV": 1.563, "highest_filled_state_shares": {"Si": 0.0, "O": 0.95, "Hf": 0.04, "Ce": 0.0, "Al": 0.0}, "lowest_empty_state_shares": {"Si": 0.0, "O": 0.04, "Hf": 0.0, "Ce": 0.96, "Al": 0.0}, "threshold_shift_V": -0.478, "largest_force_left_eV_per_angstrom": 0.985, "dopants": {"Al": {"effective_coordination_number": 4.25, "oxygen_bond_angstrom": 1.784, "share_of_its_oxygens_on_Si": 0.3, "share_of_its_oxygens_on_Hf": 0.57}, "Ce": {"effective_coordination_number": 4.46, "oxygen_bond_angstrom": 2.192, "share_of_its_oxygens_on_Si": 0.44, "share_of_its_oxygens_on_Hf": 0.52}}, "Si_O_Si_bridges": 39, "oxygens_on_one_Si": 18, "O_O_bonds": 0}, "structure_from_the_learned_potentials": {"cell_angstrom": [10.5, 10.5, 30.0], "elements": "Si O O Si O O Si O O O O O O O O O O O Si Si O Si O O O O Si Si O O Si O O Si Si O Si O Si Si O O O O Si Si O O O O O O O Si Si O O O Si Si Si O O Si O O O Si O O O Si O Hf Hf O Hf O O O Hf O O Hf O O O O O O Hf Hf Hf O O O O Hf O Hf Hf O O Hf Hf O O Hf O Hf Hf O Hf O Hf O Hf O O O O O Hf O O Hf O O O Hf O O O O O O O O O O O Hf O Hf O O O O Ce Ce Al O O O Ce Al O O Al O O Al O Ce O O Ce O O Al O Al O O Ce O O", "tags": "110110010111001001101111011001000100010100000111100100100011011010001010111222122112212221121211222211121221122221121111221122121121211221221112111111111111111111111111111111111", "positions_angstrom": [[5.345, 9.593, 10.771], [3.394, 6.72, 9.603], [6.627, 9.704, 5.27], [0.56, 1.889, 14.794], [8.77, 4.813, 12.25], [6.718, 4.893, 7.464], [4.509, 2.993, 8.177], [5.879, 2.931, 9.032], [7.6, 8.615, 7.561], [7.359, 8.68, 15.939], [3.915, 5.835, 12.321], [9.56, 2.523, 15.07], [5.556, 5.339, 5.126], [1.045, 4.351, 5.787], [4.077, 9.835, 9.763], [8.348, 3.036, 8.127], [1.243, 9.675, 5.401], [7.606, 4.455, 10.139], [1.596, 9.445, 11.823], [0.204, 8.68, 6.177], [10.038, 8.246, 14.774], [6.882, 9.637, 14.763], [2.428, 0.3, 12.176], [1.207, 9.346, 10.251], [4.457, 6.346, 7.246], [8.107, 9.769, 13.647], [8.783, 3.67, 15.887], [7.862, 9.688, 6.346], [9.864, 2.401, 6.09], [9.955, 3.228, 10.317], [4.021, 10.445, 8.286], [7.293, 3.114, 5.678], [2.915, 6.08, 5.153], [0.562, 2.356, 9.53], [3.371, 5.82, 8.309], [4.822, 3.277, 6.597], [7.117, 3.914, 8.707], [9.132, 9.286, 9.684], [1.555, 5.878, 6.043], [8.67, 3.636, 11.178], [3.652, 4.265, 8.726], [3.831, 10.454, 5.166], [1.917, 5.953, 7.624], [3.85, 1.557, 8.376], [6.113, 4.17, 6.125], [2.112, 1.904, 12.176], [7.5, 7.198, 9.822], [2.541, 8.162, 12.135], [8.542, 5.124, 15.134], [1.891, 1.73, 6.019], [5.171, 9.845, 7.305], [1.761, 2.274, 10.62], [8.015, 0.734, 6.835], [0.844, 2.901, 6.523], [9.42, 8.792, 13.357], [9.223, 9.119, 5.668], [2.683, 10.059, 7.451], [0.941, 3.118, 8.137], [0.082, 9.744, 9.171], [7.725, 8.657, 9.19], [2.395, 0.167, 5.964], [5.171, 8.107, 11.43], [8.867, 7.627, 12.418], [8.362, 2.306, 6.656], [0.09, 0.872, 9.053], [4.749, 7.971, 5.247], [0.517, 7.113, 5.785], [4.431, 6.442, 5.632], [6.641, 9.681, 9.823], [0.293, 8.938, 7.784], [7.976, 2.291, 11.751], [5.069, 9.499, 5.705], [5.0, 0.102, 21.011], [1.239, 2.182, 20.718], [3.705, 0.473, 19.417], [3.751, 9.143, 23.054], [4.868, 7.395, 23.343], [6.233, 0.392, 24.816], [5.219, 7.397, 21.268], [3.749, 5.648, 23.055], [4.866, 0.394, 23.34], [5.093, 5.618, 19.273], [2.428, 3.944, 20.988], [7.532, 9.137, 24.444], [3.751, 2.146, 23.053], [0.609, 0.364, 15.282], [9.001, 5.641, 23.055], [6.277, 2.138, 22.857], [8.676, 0.388, 24.866], [2.161, 7.367, 20.226], [2.162, 7.413, 18.122], [2.283, 9.142, 24.448], [3.912, 3.899, 19.526], [3.427, 3.896, 24.867], [5.203, 2.164, 19.393], [10.344, 2.12, 19.237], [8.676, 3.886, 24.865], [4.866, 3.896, 23.341], [8.68, 7.39, 24.872], [7.528, 2.137, 24.441], [9.113, 0.527, 19.509], [10.371, 3.968, 21.08], [10.062, 9.16, 19.532], [2.28, 2.144, 24.443], [6.546, 5.664, 20.725], [0.984, 3.894, 24.817], [9.002, 9.137, 23.054], [6.329, 8.957, 20.761], [6.586, 0.715, 15.114], [10.12, 7.389, 23.346], [10.116, 3.889, 23.342], [1.031, 9.132, 22.864], [7.531, 5.638, 24.444], [2.519, 9.382, 18.935], [1.212, 9.193, 20.717], [3.432, 7.396, 24.874], [6.622, 2.218, 20.801], [10.403, 7.354, 21.287], [9.458, 4.1, 17.289], [4.798, 0.27, 17.666], [6.279, 9.136, 22.86], [6.239, 7.39, 24.817], [9.071, 4.003, 19.388], [5.177, 3.917, 21.21], [6.234, 3.892, 24.815], [2.28, 5.644, 24.447], [7.579, 0.318, 20.794], [1.027, 2.138, 22.859], [3.823, 7.155, 17.144], [6.348, 5.072, 15.101], [6.278, 5.639, 22.859], [7.779, 7.526, 20.739], [1.028, 5.638, 22.861], [2.646, 2.18, 19.16], [10.34, 0.488, 21.244], [3.426, 0.395, 24.865], [9.0, 2.137, 23.051], [5.454, 9.115, 14.204], [0.989, 7.389, 24.822], [0.985, 0.394, 24.816], [2.31, 0.415, 20.983], [1.231, 5.616, 20.685], [7.81, 2.321, 19.04], [10.116, 0.388, 23.342], [6.278, 6.176, 16.663], [7.752, 5.439, 19.161], [7.719, 3.866, 21.07], [6.314, 6.515, 13.756], [2.675, 4.364, 16.532], [7.324, 6.394, 11.796], [0.911, 9.181, 15.511], [3.343, 2.83, 12.685], [4.136, 5.04, 14.829], [5.442, 0.309, 11.829], [6.433, 1.692, 13.011], [3.657, 7.148, 11.206], [6.039, 8.319, 18.691], [1.226, 5.993, 16.512], [4.134, 4.322, 13.142], [7.186, 3.263, 15.988], [2.416, 5.224, 18.756], [9.309, 7.434, 19.786], [4.364, 3.585, 17.413], [9.698, 6.596, 16.565], [5.829, 3.753, 13.346], [0.192, 9.519, 12.659], [4.056, 7.578, 14.266], [2.465, 8.588, 14.907], [10.328, 5.97, 19.183], [5.34, 6.795, 17.977], [7.83, 10.455, 17.999], [7.404, 8.808, 17.644], [0.847, 2.089, 13.192], [1.625, 2.816, 15.593], [6.221, 1.627, 17.334], [8.656, 7.669, 18.069], [0.736, 8.387, 17.083]]}, "structure_after_r2SCAN": {"cell_angstrom": [10.5, 10.5, 30.0], "elements": "Si O O Si O O Si O O O O O O O O O O O Si Si O Si O O O O Si Si O O Si O O Si Si O Si O Si Si O O O O Si Si O O O O O O O Si Si O O O Si Si Si O O Si O O O Si O O O Si O Hf Hf O Hf O O O Hf O O Hf O O O O O O Hf Hf Hf O O O O Hf O Hf Hf O O Hf Hf O O Hf O Hf Hf O Hf O Hf O Hf O O O O O Hf O O Hf O O O Hf O O O O O O O O O O O Hf O Hf O O O O Ce Ce Al O O O Ce Al O O Al O O Al O Ce O O Ce O O Al O Al O O Ce O O", "tags": "110110010111001001101111011001000100010100000111100100100011011010001010111222122112212221121211222211121221122221121111221122121121211221221112111111111111111111111111111111111", "positions_angstrom": [[5.371, 9.612, 10.727], [3.413, 6.709, 9.617], [6.627, 9.704, 5.27], [0.833, 2.096, 14.815], [8.842, 4.782, 12.252], [6.718, 4.893, 7.464], [4.509, 2.993, 8.177], [5.874, 2.944, 9.047], [7.6, 8.615, 7.561], [7.283, 8.878, 15.93], [3.943, 5.938, 12.364], [9.868, 2.776, 15.151], [5.556, 5.339, 5.126], [1.045, 4.351, 5.787], [4.079, 9.805, 9.75], [8.348, 3.036, 8.127], [1.243, 9.675, 5.401], [7.616, 4.473, 10.138], [1.684, 9.546, 11.794], [0.204, 8.68, 6.177], [10.203, 8.461, 14.811], [6.974, 9.816, 14.698], [2.531, 0.408, 12.102], [1.258, 9.335, 10.245], [4.457, 6.346, 7.246], [8.258, 9.906, 13.66], [8.988, 3.887, 15.906], [7.862, 9.688, 6.346], [9.864, 2.401, 6.09], [9.953, 3.191, 10.336], [4.021, 10.445, 8.286], [7.293, 3.114, 5.678], [2.915, 6.08, 5.153], [0.598, 2.38, 9.544], [3.371, 5.82, 8.309], [4.822, 3.277, 6.597], [7.117, 3.914, 8.707], [9.157, 9.382, 9.673], [1.555, 5.878, 6.043], [8.661, 3.622, 11.166], [3.652, 4.265, 8.726], [3.831, 10.454, 5.166], [1.917, 5.953, 7.624], [3.85, 1.557, 8.376], [6.113, 4.17, 6.125], [2.247, 2.017, 12.134], [7.632, 7.242, 9.874], [2.633, 8.271, 12.157], [8.72, 5.327, 15.153], [1.891, 1.73, 6.019], [5.171, 9.845, 7.305], [1.833, 2.411, 10.606], [8.015, 0.734, 6.835], [0.844, 2.901, 6.523], [9.562, 8.93, 13.378], [9.223, 9.119, 5.668], [2.683, 10.059, 7.451], [0.941, 3.118, 8.137], [0.137, 9.759, 9.17], [7.784, 8.684, 9.179], [2.395, 0.167, 5.964], [5.209, 8.152, 11.44], [9.055, 7.7, 12.488], [8.362, 2.306, 6.656], [0.196, 0.879, 9.068], [4.749, 7.971, 5.247], [0.517, 7.113, 5.785], [4.431, 6.442, 5.632], [6.662, 9.675, 9.79], [0.293, 8.938, 7.784], [7.881, 2.321, 11.73], [5.069, 9.499, 5.705], [5.214, 0.312, 21.013], [1.475, 2.354, 20.728], [3.883, 0.644, 19.41], [3.964, 9.284, 23.05], [5.082, 7.536, 23.339], [6.447, 0.533, 24.812], [5.458, 7.505, 21.261], [3.963, 5.789, 23.051], [5.08, 0.535, 23.337], [5.562, 5.683, 19.259], [2.667, 4.107, 21.013], [7.745, 9.278, 24.44], [3.964, 2.287, 23.049], [0.836, 0.575, 15.321], [9.215, 5.782, 23.051], [6.491, 2.279, 22.853], [8.889, 0.529, 24.862], [2.492, 7.568, 20.398], [2.304, 7.6, 18.231], [2.497, 9.283, 24.444], [4.182, 4.049, 19.576], [3.64, 4.036, 24.863], [5.399, 2.277, 19.374], [10.562, 2.229, 19.239], [8.889, 4.027, 24.861], [5.079, 4.037, 23.337], [8.894, 7.53, 24.868], [7.742, 2.278, 24.438], [9.324, 0.622, 19.499], [10.612, 4.16, 20.997], [10.287, 9.314, 19.52], [2.494, 2.285, 24.439], [6.888, 5.872, 20.788], [1.198, 4.035, 24.813], [9.216, 9.278, 23.05], [6.511, 9.114, 20.76], [6.659, 0.897, 15.054], [10.333, 7.53, 23.342], [10.329, 4.03, 23.338], [1.245, 9.274, 22.86], [7.744, 5.779, 24.44], [2.699, 9.529, 18.955], [1.41, 9.356, 20.746], [3.646, 7.537, 24.87], [6.787, 2.297, 20.802], [10.591, 7.42, 21.253], [9.595, 4.324, 17.351], [4.961, 0.431, 17.632], [6.493, 9.276, 22.856], [6.452, 7.53, 24.813], [9.269, 3.975, 19.417], [5.392, 4.029, 21.232], [6.448, 4.033, 24.811], [2.494, 5.785, 24.443], [7.786, 0.43, 20.764], [1.241, 2.279, 22.855], [3.965, 7.241, 17.238], [6.525, 5.199, 15.134], [6.492, 5.78, 22.855], [8.001, 7.802, 20.754], [1.242, 5.779, 22.857], [2.867, 2.365, 19.166], [10.544, 0.633, 21.24], [3.64, 0.536, 24.862], [9.214, 2.278, 23.047], [5.599, 9.336, 13.978], [1.203, 7.53, 24.818], [1.198, 0.535, 24.812], [2.522, 0.58, 20.978], [1.498, 5.83, 20.67], [8.001, 2.422, 19.032], [10.33, 0.529, 23.338], [6.429, 6.312, 16.667], [8.488, 5.787, 19.513], [7.896, 3.972, 21.005], [6.43, 6.639, 13.772], [2.932, 4.564, 16.607], [7.511, 6.456, 11.842], [1.115, 9.386, 15.494], [3.557, 2.887, 12.628], [4.306, 5.188, 14.846], [5.455, 0.412, 11.688], [6.294, 1.799, 12.972], [3.683, 7.207, 11.194], [6.208, 8.459, 18.694], [1.462, 6.106, 16.354], [4.241, 4.444, 13.182], [7.41, 3.408, 16.007], [2.748, 5.394, 18.819], [9.51, 7.52, 19.726], [4.651, 3.691, 17.398], [9.986, 6.781, 16.589], [5.939, 3.877, 13.373], [0.305, 9.684, 12.656], [4.202, 7.745, 14.169], [2.674, 8.813, 14.885], [10.947, 6.547, 18.9], [5.514, 6.933, 17.997], [8.012, 10.596, 17.973], [7.536, 8.966, 17.611], [1.035, 2.26, 13.19], [1.992, 2.976, 15.528], [6.4, 1.786, 17.326], [8.811, 7.853, 17.998], [0.976, 8.559, 17.042]]}, "run_times": ["melt and quench of 2 cells with the learned potential PET-MAD, 64 runs (177 atoms): 2,208 to 4,843 s each on 4 vCPUs (AMD EPYC, Intel Xeon).", "r²SCAN relaxation, 127 runs (177 atoms): 506 to 12,526 s each on 16 vCPUs (AMD EPYC, Intel Xeon).", "HSE06 single point, 4 runs (177 atoms): 598 to 713 s each on 16 vCPUs (AMD EPYC).", "r²SCAN relaxation, with no result as it passed its time limit: 21,604 s on 16 vCPUs (AMD EPYC)."]}